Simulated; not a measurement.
{"formula": "Sc3GeN", "space_group": "Cmcm", "property": "optical response and colour of a metal", "method": {"name": "r²SCAN", "program": "dft", "known_error": "In our tests on 21 metals, its reflectance near 633 nm missed the measured one by 4 percentage points in the median, but by 19 to 28 in copper, TiN and AuAl₂, and in an earlier test by 38 in VN."}, "notes": ["The spectrum is that of independent particles, without local fields or spin–orbit coupling. The free electrons' damping isn't calculated, but taken as 0.1 eV. The transitions between bands are smeared by 0.1 eV, and their lifetimes, which would smooth peaks and dips, are left out.", "A reflectance is a flat surface's at normal incidence, and the colour is that of its mirror reflection in daylight. They and ε are means over polarisations. The film is free-standing and has that mean ε, and the sunlight is AM1.5G. The sphere is far smaller than the wavelength, and a value for a range is a mean over photon energy. The dip is the lowest clear local minimum from 390 to 750 nm, and its place is only rough.", "The lowest plasmon is taken as the first energy at which ε₁ rises through zero with an ε₂ under 2, or under 5 if that zero is sharp. The strongest peak of energy loss can lie far higher. Over 8 eV ε₁ often grazes zero, so the plasmon can be many eV wide, and another zero could have counted. Its energy hasn't been tested against measurement."], "structure": {"cell": {"a": 3.371, "b": 11.435, "c": 8.673}, "sites": [["Sc", "4c", 0, 0.0463, 0.25], ["Sc", "8f", 0, 0.3758, 0.0466], ["Ge", "4c", 0, 0.7464, 0.25], ["N", "4a", 0, 0, 0]], "relaxed_in": "r²SCAN", "starting_structure": "a calculated one from the Alexandria database"}, "values": {"unscreened_plasma_energy_of_free_electrons_eV": 3.38, "least_unscreened_plasma_energy_over_polarisations_eV": 1.42, "polarisation_of_plasmon_and_onset": "along a", "lowest_plasmon_eV": 14.55, "interband_onset_eV": null, "reflectance_percent": {"450 nm": 42, "550 nm": 38, "633 nm": 41, "650 nm": 40}, "permittivity_at_633_nm": {"ε1": 6.3, "ε2": 13}, "dip_in_reflectance": {"wavelength_nm": 720, "reflectance_percent": 36}, "interband_ε2": {"0.5 eV": 18, "0.75 eV": 17, "1 eV": 14, "1.25 eV": 11, "1.5 eV": 9.7, "2 eV": 13, "3 eV": 11, "5 eV": 9.6}, "colour_CIELAB": {"L*": 69, "a*": 4, "b*": -3, "C*": 4}, "sunlight_absorbed_by_an_opaque_piece_percent": 55, "daylight_through_a_10_nm_film_percent": 37, "width_of_hyperbolic_range_eV": 0.0, "absorption_of_a_small_sphere_in_water_um2_per_um3": {"400 to 700 nm": 16, "700 to 1350 nm": 8.6}, "mean_interband_ε2_from_800_to_2500_nm": 14}, "ground_state": {"method": "r²SCAN", "program": "dft", "energy_above_hull_meV_per_atom": 69, "magnetic_order": "none"}, "notes_on_the_results": {"notes": ["The free electrons' plasma energy is 3.38 eV (5.2 along a, 2.3 along b and 1.4 along c). The plasmon is given for light polarised along a, where the crystal conducts best. That polarisation's ε₁ first rises through zero at 1.68 eV, but with an ε₂ of 7.9 that is too damped to count as a plasmon. The lowest zero that is sharp, or has little loss, is the plasmon at 14.55 eV.", "Up to 8 eV, the mean ε₂ of the transitions between bands has local peaks of 13 at 2.0 eV and 9.9 at 4.6 eV. For light polarised along a, the ε₂ of the transitions between bands is already over 1 at 0.3 eV, the lowest energy that is looked at, so no onset is given. A clear window, in which it stays under 1 just above the plasmon, is looked for only where the plasmon lies under 5 eV.", "At 633 nm, depending on the polarisation, it reflects 42% along a, 42% along b and 40% along c, a contrast of 2 points.", "Between 0.5 and 5 eV, a small sphere of it in water absorbs with its most prominent peak at 3.60 eV, where its cross-section for each volume is 36 μm² per μm³ and ε is 0.76 + 5.3i for the polarisation that absorbs most. By 5 eV that cross-section has risen further, to 48. The sphere's plasmon needs ε₁ near −3.5 and a small ε₂.", "From 4.65 eV to 5.94 eV, ε₁ is negative for one polarisation and positive for another, and that is the widest of several such stretches. But to count as hyperbolic it has to be larger in size than ε₂ in both, and no such range is 0.05 eV wide. Within that stretch it comes nearest at 5.30 eV, where ε is 0.61 + 6.9i along a, 0.00 + 8.0i along b and −0.71 + 8.0i along c."]}, "run_times": {"this_property": ["r²SCAN single point with independent-particle optics (10 atoms, 432 k-points, 216-point k-mesh for the optics, 136 bands, k·p interpolation between the k-points): 1.7 min on 4 vCPUs (AMD EPYC)."]}}